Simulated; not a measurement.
{"formula": "LaSiBO5", "space_group": "P3_121", "property": "band gap", "method": {"name": "HSE06, without phonons or spin–orbit coupling, but for the values that name the coupling", "program": "dft"}, "values": {"band_gap_eV": 7.1, "gap_type": "direct", "valence_top_at": "Γ", "conduction_bottom_at": "Γ", "least_direct_gap_eV": 7.1, "band_gap_with_spin_orbit_eV": 7.05}, "structure": {"cell": {"a": 6.839, "c": 6.797}, "sites": [["La", "3a", 0.3981, 0, "1/3"], ["Si", "3b", 0.4165, 0, "5/6"], ["B", "3a", 0.8917, 0, "1/3"], ["O", "3b", 0.9607, 0, "5/6"], ["O", "6c", 0.1371, 0.6042, 0.3308], ["O", "6c", 0.1526, 0.3434, 0.0289]], "relaxed_in": "r²SCAN", "starting_structure": "a measured one from the Crystallography Open Database"}, "ground_state": {"method": "r²SCAN", "program": "dft", "energy_above_hull_meV_per_atom": 0, "band_gap_eV": 5.02, "magnetic_order": "none"}, "notes_on_the_results": {"notes": ["The gap with spin–orbit coupling is HSE06's, less the 0.05 eV that the coupling takes from the gap in r²SCAN on this structure.", "The remaining notes are on the crystal's structure and ground state.", "The crystal's relaxation began in space group P3_1 with 24 atoms in the primitive cell, and ended within 0.03 Å of the higher symmetry of space group P3_121."], "on_the_method": {"known_error": "In our tests on 19 crystals other than halides to which it gave over 6 eV, HSE06 missed the measured gap, mostly an edge of absorption, by 0.65 eV on average, and was usually too narrow."}}, "run_times": {"this_property": ["HSE06 single point with band energies (24 atoms, 18 k-points, bands at 5 k-points): 55 s on 16 vCPUs (AMD EPYC).", "r²SCAN+SOC single point with band energies (24 atoms, 4×4×4 k-mesh, with a search for the band edges): 9.0 min on 16 vCPUs (AMD EPYC).", "Together these used 2.6 vCPU-hours.", "Of these, the runs added for a study of the band edges with spin–orbit coupling used 2.4 vCPU-hours."]}}